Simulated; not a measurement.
{"material": "amorphous Hf₆₃Si₃₇ oxide", "family": "amorphous high-κ oxides", "design": {"base": "Hf", "second": "Si", "second_percent": 37, "third": null, "third_percent": 0, "fourth": null, "fourth_percent": 0, "nitrogen": 0}, "nominal_atomic_percent": {"Hf": 21.0, "O": 66.67, "Si": 12.33}, "method": "One cell of this glass, which learned potentials quenched from the melt and DFT then relaxed. One cell's values scatter about the glass's. Springs kept the hot anions from pairing. So fast a quench leaves more disorder than a real glass has, and the composition may really crystallise or unmix. VASP then calculated the cells in r²SCAN+rVV10 at one k-point, without spin. A cell counts as relaxed if no force is over 0.15 eV/Å. A learned potential proposes how the ions follow a strain or a field, and directions in which it slides are pinned. That can leave one cell's modulus a fifth too high. The moduli are Voigt's averages, an upper bound. Neighbours are counted within 1.32 times the cation's usual distance to its three nearest anions, and their means are over the cations. The mean bond length averages each kind of bond's median. The formation energy is from the elements' crystals and molecules, whose runs had their own cutoff and k-meshes, with no correction. The electrons' responses are plain r²SCAN's. The spectrum is of independent electrons on a finer mesh, with the empty bands raised by HSE06's shift. Tauc's line is fitted where α is 30,000 to 200,000 per cm, and no gap is given where it ends well below the cells' lowest transitions. The index is at 633 nm, from ε∞ in a finite field, with that spectrum's dispersion.", "check_against_measurements": {"summary": "Against measurements on dense films and bulk glasses of oxides and oxynitrides, this method's mean error, and its root-mean-square error in a change, were: density 1% low and 5% (45 cases); Young's modulus 18% low and 21% (29 cases); index 1% high and 3% (34 cases); dielectric constant κ 3% low and 37% (76 cases); Tauc gap 13% low and 23% (31 cases, and 1 with no value). Over amorphous materials of all sorts, they were 1% high and 2% for 50 bond lengths, and 1% high and 13% for 53 coordination numbers. No formation energy or thermal conductivity was compared.", "properties": {"density": {"bar": "met", "least_change_taken_as_resolved": "12%"}, "Young's modulus": {"bar": "missed, with an error in a change of 21% (23% among films), against a bar of 11% and 64% for predicting no change", "least_change_taken_as_resolved": "26%"}, "refractive index": {"bar": "missed, with an error in a change of 4.1% among films, against a bar of 3.5% and 19% for predicting no change", "least_change_taken_as_resolved": "7%"}, "dielectric constant κ": {"bar": "missed, with an error in a change of 37% (45% among films), against a bar of 15% and 90% for predicting no change", "least_change_taken_as_resolved": "57%"}, "Tauc gap": {"bar": "missed, with an error in a change of 23%, against a bar of 9% and 39% for predicting no change", "least_change_taken_as_resolved": "26%"}, "mean bond length": {"bar": "missed, with an error in a change of 2.7% among films, against a bar of 2% and 22% for predicting no change", "least_change_taken_as_resolved": "4%"}, "mean coordination number": {"bar": "missed, with an error in a change of 13% (15% among films), against a bar of 10% and 69% for predicting no change", "least_change_taken_as_resolved": "17%"}}}, "atoms_in_the_cell": {"Hf": 21, "O": 66, "Si": 12}, "density_g_per_cm3": 6.169, "youngs_modulus_gpa": 93.678, "mean_coordination": 5.303, "mean_bond_length_angstrom": 1.951, "formation_energy_ev_per_atom": -3.392, "static_dielectric_constant": 9.298, "refractive_index": 1.803, "tauc_gap_ev": 5.8, "bulk_modulus_gpa": 80.297, "shear_modulus_gpa": 35.877, "electronic_dielectric_constant": 3.179, "hse06_gap_between_levels_at_gamma_ev": 5.459, "failures": [], "structure_from_the_learned_potential": {"cubic_cell_side_angstrom": 11.147, "positions_angstrom": {"Hf": [[9.136, 5.929, 1.905], [7.221, 0.386, 8.973], [1.249, 1.593, 10.562], [6.06, 1.29, 2.752], [4.801, 8.387, 8.394], [1.041, 2.081, 2.398], [10.478, 1.959, 7.067], [0.623, 4.557, 8.451], [4.825, 9.517, 4.746], [6.021, 6.252, 1.354], [3.556, 1.386, 4.637], [4.273, 0.648, 8.014], [1.439, 10.265, 8.002], [2.785, 4.482, 0.745], [8.282, 9.092, 2.78], [3.699, 4.648, 3.873], [7.567, 8.725, 6.066], [8.801, 2.904, 3.918], [8.72, 5.608, 6.92], [3.883, 4.85, 8.897], [8.975, 0.7, 1.383]], "O": [[5.287, 5.292, 4.882], [2.409, 4.761, 7.417], [7.616, 10.725, 6.569], [10.071, 6.596, 5.837], [4.765, 2.639, 3.657], [3.158, 8.708, 4.23], [3.019, 3.379, 5.319], [0.686, 8.132, 4.822], [7.608, 5.401, 0.308], [9.694, 10.085, 1.865], [7.81, 2.231, 2.309], [6.664, 9.065, 4.145], [4.773, 7.807, 1.228], [7.864, 4.324, 5.309], [4.497, 5.025, 2.007], [1.276, 8.1, 2.378], [2.302, 3.735, 2.606], [8.332, 7.74, 7.68], [5.596, 10.327, 8.532], [1.108, 2.855, 7.174], [4.621, 11.112, 3.476], [8.974, 1.531, 8.433], [11.014, 6.331, 8.87], [10.419, 1.101, 10.93], [4.507, 6.449, 8.029], [0.219, 0.203, 7.03], [3.767, 3.172, 10.682], [7.101, 5.544, 3.025], [1.173, 3.226, 0.529], [3.5, 8.32, 9.999], [7.29, 10.829, 2.152], [7.649, 7.59, 1.651], [4.499, 5.876, 10.761], [2.409, 6.612, 0.73], [10.232, 1.789, 2.601], [9.246, 7.714, 10.109], [8.059, 1.219, 10.673], [2.462, 6.228, 3.935], [10.976, 6.086, 1.143], [8.933, 3.564, 10.369], [5.565, 8.602, 6.429], [6.188, 3.693, 10.083], [2.346, 0.518, 9.185], [8.202, 9.879, 9.259], [7.754, 5.222, 8.67], [0.542, 8.139, 10.92], [7.417, 6.701, 5.513], [3.299, 9.796, 7.479], [1.61, 0.734, 1.093], [6.466, 7.902, 9.536], [0.145, 8.933, 8.596], [9.228, 9.006, 4.859], [5.479, 1.999, 1.05], [1.836, 1.11, 3.878], [9.87, 2.042, 5.271], [6.323, 1.59, 7.427], [10.046, 4.178, 7.306], [5.327, 1.228, 9.75], [2.092, 4.896, 9.893], [2.936, 1.317, 6.583], [3.931, 2.949, 8.003], [7.102, 1.486, 4.699], [9.618, 4.459, 3.033], [11.025, 2.699, 9.285], [5.07, 0.166, 5.892], [9.716, 7.341, 3.223]], "Si": [[6.844, 5.456, 4.638], [0.907, 7.271, 1.061], [1.932, 7.745, 3.841], [7.636, 4.488, 10.082], [10.807, 7.764, 9.597], [7.995, 8.285, 9.229], [3.784, 7.324, 0.05], [9.468, 2.077, 9.936], [6.645, 0.777, 6.063], [2.691, 3.075, 6.879], [10.277, 7.722, 4.732], [5.253, 2.496, 10.728]]}}, "structure_relaxed_by_dft": {"cubic_cell_side_angstrom": 11.144, "positions_angstrom": {"Hf": [[9.131, 5.929, 1.901], [7.212, 0.382, 8.962], [1.258, 1.596, 10.555], [6.056, 1.28, 2.75], [4.795, 8.39, 8.383], [1.033, 2.081, 2.393], [10.471, 1.973, 7.069], [0.634, 4.561, 8.436], [4.832, 9.513, 4.774], [6.02, 6.252, 1.349], [3.56, 1.385, 4.639], [4.262, 0.654, 8.019], [1.447, 10.249, 7.98], [2.766, 4.484, 0.745], [8.28, 9.089, 2.789], [3.703, 4.636, 3.86], [7.586, 8.728, 6.076], [8.799, 2.899, 3.905], [8.711, 5.601, 6.915], [3.892, 4.848, 8.896], [8.975, 0.695, 1.384]], "O": [[5.285, 5.304, 4.869], [2.425, 4.764, 7.409], [7.609, 10.731, 6.583], [10.067, 6.599, 5.847], [4.76, 2.642, 3.637], [3.172, 8.7, 4.238], [3.047, 3.381, 5.323], [0.695, 8.122, 4.818], [7.604, 5.401, 0.305], [9.69, 10.068, 1.851], [7.798, 2.237, 2.3], [6.67, 9.074, 4.165], [4.764, 7.8, 1.222], [7.86, 4.322, 5.304], [4.492, 5.02, 1.992], [1.294, 8.113, 2.373], [2.305, 3.722, 2.606], [8.332, 7.727, 7.685], [5.584, 10.323, 8.539], [1.113, 2.864, 7.171], [4.626, 11.108, 3.5], [8.97, 1.527, 8.429], [11.018, 6.335, 8.875], [10.421, 1.108, 10.938], [4.51, 6.448, 8.021], [0.22, 0.219, 7.048], [3.759, 3.17, 10.687], [7.108, 5.544, 3.018], [1.154, 3.227, 0.53], [3.488, 8.324, 9.982], [7.294, 10.826, 2.174], [7.637, 7.59, 1.654], [4.481, 5.875, 10.741], [2.401, 6.61, 0.711], [10.217, 1.777, 2.61], [9.237, 7.702, 10.118], [8.057, 1.207, 10.669], [2.463, 6.22, 3.913], [10.979, 6.092, 1.15], [8.928, 3.552, 10.37], [5.592, 8.607, 6.448], [6.179, 3.694, 10.085], [2.349, 0.499, 9.178], [8.192, 9.868, 9.256], [7.746, 5.219, 8.668], [0.537, 8.157, 10.917], [7.424, 6.709, 5.504], [3.305, 9.784, 7.438], [1.617, 0.735, 1.091], [6.452, 7.893, 9.535], [0.132, 8.934, 8.584], [9.236, 9.01, 4.858], [5.474, 1.976, 1.043], [1.833, 1.13, 3.885], [9.854, 2.042, 5.275], [6.323, 1.607, 7.43], [10.039, 4.173, 7.304], [5.33, 1.23, 9.738], [2.087, 4.872, 9.884], [2.932, 1.321, 6.585], [3.932, 2.938, 8.012], [7.091, 1.493, 4.695], [9.619, 4.457, 3.025], [11.02, 2.69, 9.274], [5.072, 0.168, 5.906], [9.707, 7.328, 3.231]], "Si": [[6.847, 5.461, 4.633], [0.908, 7.285, 1.059], [1.943, 7.743, 3.836], [7.634, 4.482, 10.081], [10.799, 7.768, 9.595], [7.988, 8.271, 9.233], [3.774, 7.328, 0.039], [9.465, 2.066, 9.933], [6.639, 0.789, 6.067], [2.697, 3.077, 6.879], [10.278, 7.718, 4.732], [5.245, 2.492, 10.725]]}}, "run_times": ["melt and quench on the learned potential PET-MAD-S 1.6 (with VASP's single points, to correct its pressure), 6 runs (99 to 102 atoms): 6,212 to 6,735 s each on 4 vCPUs (AMD EPYC).", "r²SCAN+rVV10 relaxation in VASP, 6 runs (99 to 102 atoms): 261 to 898 s each on 16 vCPUs (AMD EPYC, Intel Xeon).", "r²SCAN response to a field in VASP, 4 runs (99 to 102 atoms): 1,062 to 1,777 s each on 16 vCPUs (AMD EPYC).", "r²SCAN+rVV10 force constants in VASP, 4 runs (99 to 102 atoms): 595 to 859 s each on 16 vCPUs (AMD EPYC, Intel Xeon).", "r²SCAN+rVV10 elastic constants in VASP, 6 runs (99 to 102 atoms): 763 to 1,126 s each on 16 vCPUs (AMD EPYC, Intel Xeon).", "HSE06 levels in VASP, 4 runs (99 to 102 atoms): 181 to 323 s each on 16 vCPUs (AMD EPYC).", "r²SCAN optical spectrum in VASP, 4 runs (99 to 102 atoms): 579 to 737 s each on 16 vCPUs (AMD EPYC)."]}